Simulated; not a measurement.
{"formula": "C9H9BrO3", "space_group": "P2_1", "property": "effective masses", "method": {"name": "r²SCAN+rVV10 without spin–orbit coupling or phonons, as the bare bands' conductivity masses, averaged over each edge's carriers at 300 K", "program": "The DFT code and BoltzTraP2 26.3.1"}, "notes": ["A carrier's mass is the harmonic mean over directions.", "The distance to the next band is the least at one k-point, among the states within 0.1 eV of the edge.", "Values are capped at 50 mₑ. A heavier mass is only rough, and the interpolation's noise can make it far too light.", "Coordinates of k are in the reciprocal axes of the conventional cell.", "The remaining notes are on the crystal's structure and ground state.", "In a crystal of molecules, the gap in r²SCAN+rVV10 was typically 35 to 45% narrower than by G₀W₀ in our tests."], "values": {"electron_mass_mₑ": 4.9, "electron_masses_by_direction_mₑ": {"along b": 3.0, "at 13° from a": 5.0, "at 13° from the normal to the ab plane": 12}, "electron_density_of_states_mass_mₑ": 4.5, "effective_density_of_conduction_states_at_300_K_per_cm3": 2.4e+20, "conduction_bottom_at": "zone-boundary point k = (0.5, 0, −0.5)", "distance_to_the_next_conduction_band_eV": 0.01, "hole_mass_mₑ": 4.6, "hole_masses_by_direction_mₑ": {"along b": 1.5, "along a": "over 50", "normal to the ab plane": "over 50"}, "hole_density_of_states_mass_mₑ": 11, "effective_density_of_valence_states_at_300_K_per_cm3": 9.5e+20, "valence_top_at": "zone-boundary point k = (0.5, 0.5, 0)", "distance_to_the_next_valence_band_eV": 0.0}, "structure": {"cell": {"a": 6.524, "b": 4.694, "c": 14.896, "beta": 101.44}, "sites": [["C", "2a", 0.0193, 0, 0.3869], ["C", "2a", 0.1996, 0.8677, 0.0728], ["C", "2a", 0.2057, 0.4233, 0.6551], ["C", "2a", 0.2405, 0.7384, 0.1579], ["C", "2a", 0.3435, 0.5124, 0.5888], ["C", "2a", 0.3448, 0.0642, 0.0532], ["C", "2a", 0.4205, 0.7928, 0.223], ["C", "2a", 0.4377, 0.4911, 0.7985], ["C", "2a", 0.4757, 0.6271, 0.8834], ["H", "2a", 0.0364, 0.23, 0.3954], ["H", "2a", 0.0667, 0.8988, 0.4537], ["H", "2a", 0.0584, 0.8206, 0.0233], ["H", "2a", 0.1211, 0.9279, 0.3416], ["H", "2a", 0.2218, 0.1926, 0.6648], ["H", "2a", 0.3165, 0.1723, -0.0125], ["H", "2a", 0.3636, 0.781, 0.8981], ["H", "2a", 0.447, 0.6784, 0.2873], ["H", "2a", 0.5014, 0.8199, 0.5533], ["O", "2a", 0.2573, 0.5668, 0.7402], ["O", "2a", 0.3615, 0.3564, 0.5249], ["O", "2a", 0.4251, 0.7671, 0.6032], ["Br", "2a", 0.0433, 0.4798, 0.1902]], "relaxed_in": "r²SCAN+rVV10", "starting_structure": "a measured one from the Crystallography Open Database"}, "ground_state": {"method": "r²SCAN+rVV10", "program": "dft", "energy_above_hull_meV_per_atom": 218, "magnetic_order": "none"}, "notes_on_the_results": {"notes": ["Holes, whose edge lies at the zone-boundary point k = (0.5, 0.5, 0): 1.54 mₑ along b, 110 along a and 1800 normal to the ab plane, with a harmonic mean of 4.56. Their density-of-states mass, with all bands and valleys, is 11.3 mₑ. Two bands meet at the edge, to within 5 meV.", "The remaining notes are on the crystal's structure and ground state.", "Its volume ends 9% smaller than in the measured structure from which it began. The calculation leaves out thermal and zero-point expansion."], "on_the_method": {"known_error": "We have no test on crystals of molecules or on bands as narrow as its electrons' and holes', whose masses depend strongly on the functional, and whose real carriers often hop as small polarons."}}, "run_times": {"this_property": ["r²SCAN+rVV10 single point with band energies, 6 runs (44 atoms, 24 k-points): from 12 s (bands at 2 k-points) to 82 s (bands at 320 k-points) on 16 vCPUs (AMD EPYC), summing to 4.2 min.", "BoltzTraP2, band interpolation and Boltzmann transport (44 atoms, 5 bands, 422 irreducible k-points): 3 s on 4 vCPUs (AMD EPYC).", "Together these used 67 vCPU-minutes."]}}